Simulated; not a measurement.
{"formula": "Rb4Ac3InO8", "space_group": "R-3m", "property": "spin–orbit splittings at the band edges", "method": {"name": "r²SCAN with spin–orbit coupling", "program": "dft", "known_error": "In our tests on 11 semiconductors with no atom heavier than tellurium, r²SCAN's split-off energies were typically 5% under the measured ones (in Carrier and Wei, arXiv:cond-mat/0403409), while its gaps are usually too narrow, and its spin splittings have had only one test against measurement (Sakano et al., arXiv:1205.3005)."}, "notes": ["The bands, and so the gap, were made self-consistent with spin–orbit coupling, with no atom moved.", "The crystal has an inversion, which with time reversal keeps every level twofold, so no band's spins are split.", "The remaining notes are on the crystal's structure and ground state.", "The gap of an oxide of Zn, Cd, In or tetravalent Sn in r²SCAN is often half the real one.", "With spin–orbit coupling a gap in r²SCAN is usually too narrow, so it needn't be nearer the real one than the gap without."], "values": {"r²SCAN_gap_without_the_coupling_eV": 2.05, "r²SCAN_gap_with_the_coupling_eV": 1.78, "valence_top_at": "Γ", "conduction_bottom_at": "Γ", "valence_spin_splitting_meV": 0, "valence_spin_splitting_coefficient_α_eV_Å": 0, "conduction_spin_splitting_meV": 0, "conduction_spin_splitting_coefficient_α_eV_Å": 0}, "structure": {"cell": {"a": 7.484, "c": 19.715}, "sites": [["Rb", "3a", 0, 0, 0], ["Rb", "9e", 0.5, 0, 0], ["In", "3b", 0, 0, 0.5], ["Ac", "9d", 0.5, 0, 0.5], ["O", "6c", 0, 0, 0.2297], ["O", "18h", 0.1551, 0.8449, 0.5614]], "relaxed_in": "r²SCAN", "starting_structure": "a calculated one from the Alexandria database"}, "ground_state": {"method": "r²SCAN", "program": "dft", "energy_above_hull_meV_per_atom": 79, "magnetic_order": "none"}, "notes_on_the_results": {"notes": ["Without the coupling, neither edge is a threefold level that lies clear of the other bands, so no split-off energy is given."]}, "run_times": {"this_property": ["r²SCAN+SOC single point with band energies (16 atoms, 3×3×3 k-mesh, with a search for the band edges over many further k-points): 2.3 min on 16 vCPUs (Intel Xeon)."]}}